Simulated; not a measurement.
{"series": "A free film of polar orthorhombic (Pca2₁) Hf0.5Zr0.5O2 with (111) faces, 5 layers of cations thick, at its crystal's own lattice, with n × (O added as a peroxide) on each face of the cell", "what_changes": "the number n", "about": "These values are gathered from the members' own records, and the series may have further members that aren't given here. A pair of members is compared in the methods that have both. The methods disagree on it if two put it in opposite orders, each by more than any stated margin, and it's otherwise too close to tell if one is within that margin. Signs are counted likewise. A percentage is null where the mean size is within the margin. Agreement between methods doesn't show that they're right.", "quantities": [{"quantity": "the film's energy over the compound's usual crystal, against free O2 at 0 K, in meV per cation", "methods_and_checks": ["Single points, in VASP unless another code is named, on r²SCAN+rVV10 structures that the learned potential PET-MAD searched, at 0 K with static nuclei. One-shot HSE06 is HSE06's energy and levels on r²SCAN+rVV10's orbitals, without self-consistency. It hasn't been checked against measurements. A search with twice the effort, from another seed, found a lower form, by over 0.02 J/m², in 3 of 34 films with an ending or moved ions that keep their phase. The largest gain was 0.09 J/m², or 8% of their mean surface energy. The records give the forms so found, but a film with no such start may have missed as much."], "members": [{"member": "n = 1", "note": "A film that we count as having left this phase is 0.02 J/m² lower in r²SCAN+rVV10. Its faces have over 11 μC/cm² of uncancelled charge.", "r²SCAN+rVV10": 517.7, "r²SCAN": 473.1, "PBEsol": 443.1, "LDA": 470.9, "one-shot HSE06": 466.5}, {"member": "n = 4", "note": "Its faces have over 11 μC/cm² of uncancelled charge.", "r²SCAN+rVV10": 685.2, "r²SCAN": 672.1, "PBEsol": 580.4, "LDA": 506.4, "one-shot HSE06": 707.1}], "agreement": {"margin": 3.0, "all methods": {"on_each_member's_sign": {"agree": 2, "disagree": 0}, "on_each_pair's_order": {"agree": 1, "disagree": 0}}, "r²SCAN against r²SCAN+rVV10": {"on_each_member's_sign": {"agree": 2, "disagree": 0}, "on_each_pair's_order": {"agree": 1, "disagree": 0}, "mean_difference": -28.9, "mean_absolute_difference_as_percent_of_the_mean_size": 4.8, "mean_absolute_difference_in_changes_between_members_as_percent_of_their_mean_size": 18.8}, "PBEsol against r²SCAN+rVV10": {"on_each_member's_sign": {"agree": 2, "disagree": 0}, "on_each_pair's_order": {"agree": 1, "disagree": 0}, "mean_difference": -89.7, "mean_absolute_difference_as_percent_of_the_mean_size": 14.9, "mean_absolute_difference_in_changes_between_members_as_percent_of_their_mean_size": 18.0}, "LDA against r²SCAN+rVV10": {"on_each_member's_sign": {"agree": 2, "disagree": 0}, "on_each_pair's_order": {"agree": 1, "disagree": 0}, "mean_difference": -113.0, "mean_absolute_difference_as_percent_of_the_mean_size": 18.8, "mean_absolute_difference_in_changes_between_members_as_percent_of_their_mean_size": 78.8}, "one-shot HSE06 against r²SCAN+rVV10": {"on_each_member's_sign": {"agree": 2, "disagree": 0}, "on_each_pair's_order": {"agree": 1, "disagree": 0}, "mean_difference": -14.7, "mean_absolute_difference_as_percent_of_the_mean_size": 6.1, "mean_absolute_difference_in_changes_between_members_as_percent_of_their_mean_size": 43.6}}}, {"quantity": "the film's gap, in eV", "methods_and_checks": ["Single points, in VASP unless another code is named, on r²SCAN+rVV10 structures that the learned potential PET-MAD searched, at 0 K with static nuclei. One-shot HSE06 is HSE06's energy and levels on r²SCAN+rVV10's orbitals, without self-consistency. The crystals' ionisation energies in HSE06, one-shot or self-consistent, against 9 from photoemission on oxides and GaN: 7% off on average (our mark is 10%), and 3 are too large in size; the changes between them are 71% off (mark 50%), and 24 of 27 go the right way. This missed our marks. A search with twice the effort, from another seed, found a lower form, by over 0.02 J/m², in 3 of 34 films with an ending or moved ions that keep their phase. The largest gain was 0.09 J/m², or 8% of their mean surface energy. The records give the forms so found, but a film with no such start may have missed as much. One-shot gaps are wider than self-consistent ones by 10% in TiO2, 32% in CeO2, and within 5% of them in our other compounds that had both."], "members": [{"member": "n = 1", "note": "A film that we count as having left this phase is 0.02 J/m² lower in r²SCAN+rVV10. Its faces have over 11 μC/cm² of uncancelled charge.", "r²SCAN+rVV10": 2.02, "one-shot HSE06": 3.48}, {"member": "n = 4", "note": "Its faces have over 11 μC/cm² of uncancelled charge.", "r²SCAN+rVV10": 2.42, "one-shot HSE06": 3.97}], "agreement": {"margin": 0.05, "one-shot HSE06 against r²SCAN+rVV10": {"on_each_member's_sign": {"agree": 2, "disagree": 0}, "on_each_pair's_order": {"agree": 1, "disagree": 0}, "mean_difference": 1.51, "mean_absolute_difference_as_percent_of_the_mean_size": 67.8, "mean_absolute_difference_in_changes_between_members_as_percent_of_their_mean_size": 22.5}}}, {"quantity": "the energy of the change from the bare film, against free O2 at 0 K, in eV for each (O added as a peroxide)", "methods_and_checks": ["Single points, in VASP unless another code is named, on r²SCAN+rVV10 structures that the learned potential PET-MAD searched, at 0 K with static nuclei. One-shot HSE06 is HSE06's energy and levels on r²SCAN+rVV10's orbitals, without self-consistency. It hasn't been checked against measurements. A search with twice the effort, from another seed, found a lower form, by over 0.02 J/m², in 3 of 34 films with an ending or moved ions that keep their phase. The largest gain was 0.09 J/m², or 8% of their mean surface energy. The records give the forms so found, but a film with no such start may have missed as much."], "members": [{"member": "n = 1", "note": "A film that we count as having left this phase is 0.02 J/m² lower in r²SCAN+rVV10. Its faces have over 11 μC/cm² of uncancelled charge.", "r²SCAN+rVV10": 0.081, "r²SCAN": 0.18, "PBEsol": 0.054, "LDA": -0.229, "one-shot HSE06": 0.334}, {"member": "n = 4", "note": "Its faces have over 11 μC/cm² of uncancelled charge.", "r²SCAN+rVV10": 0.439, "r²SCAN": 0.543, "PBEsol": 0.357, "LDA": 0.031, "one-shot HSE06": 0.685}], "agreement": {"margin": 0.03, "all methods": {"on_each_member's_sign": {"agree": 1, "disagree": 1}, "on_each_pair's_order": {"agree": 1, "disagree": 0}}, "r²SCAN against r²SCAN+rVV10": {"on_each_member's_sign": {"agree": 2, "disagree": 0}, "on_each_pair's_order": {"agree": 1, "disagree": 0}, "mean_difference": 0.102, "mean_absolute_difference_as_percent_of_the_mean_size": 39.0, "mean_absolute_difference_in_changes_between_members_as_percent_of_their_mean_size": 1.4}, "PBEsol against r²SCAN+rVV10": {"on_each_member's_sign": {"agree": 2, "disagree": 0}, "on_each_pair's_order": {"agree": 1, "disagree": 0}, "mean_difference": -0.0545, "mean_absolute_difference_as_percent_of_the_mean_size": 21.0, "mean_absolute_difference_in_changes_between_members_as_percent_of_their_mean_size": 15.4}, "LDA against r²SCAN+rVV10": {"on_each_member's_sign": {"agree": 1, "disagree": 1}, "on_each_pair's_order": {"agree": 1, "disagree": 0}, "mean_difference": -0.359, "mean_absolute_difference_as_percent_of_the_mean_size": 138.1, "mean_absolute_difference_in_changes_between_members_as_percent_of_their_mean_size": 27.4}, "one-shot HSE06 against r²SCAN+rVV10": {"on_each_member's_sign": {"agree": 2, "disagree": 0}, "on_each_pair's_order": {"agree": 1, "disagree": 0}, "mean_difference": 0.25, "mean_absolute_difference_as_percent_of_the_mean_size": 96.0, "mean_absolute_difference_in_changes_between_members_as_percent_of_their_mean_size": 2.0}}}, {"quantity": "the vacuum's level beside the polarisation's negative face, over that beside its positive one, in eV", "methods_and_checks": ["Single points, in VASP unless another code is named, on r²SCAN+rVV10 structures that the learned potential PET-MAD searched, at 0 K with static nuclei. One-shot HSE06 is HSE06's energy and levels on r²SCAN+rVV10's orbitals, without self-consistency. It hasn't been checked against measurements. A search with twice the effort, from another seed, found a lower form, by over 0.02 J/m², in 3 of 34 films with an ending or moved ions that keep their phase. The largest gain was 0.09 J/m², or 8% of their mean surface energy. The records give the forms so found, but a film with no such start may have missed as much."], "members": [{"member": "n = 1", "note": "A film that we count as having left this phase is 0.02 J/m² lower in r²SCAN+rVV10. Its faces have over 11 μC/cm² of uncancelled charge.", "r²SCAN+rVV10": 1.89, "r²SCAN": 1.89, "PBEsol": 1.72, "LDA": 1.73}, {"member": "n = 4", "note": "Its faces have over 11 μC/cm² of uncancelled charge.", "r²SCAN+rVV10": 1.13, "r²SCAN": 1.13, "PBEsol": 1.02, "LDA": 1.02}], "agreement": {"margin": 0.05, "all methods": {"on_each_member's_sign": {"agree": 2, "disagree": 0}, "on_each_pair's_order": {"agree": 1, "disagree": 0}}, "r²SCAN against r²SCAN+rVV10": {"on_each_member's_sign": {"agree": 2, "disagree": 0}, "on_each_pair's_order": {"agree": 1, "disagree": 0}, "mean_difference": 0.0, "mean_absolute_difference_as_percent_of_the_mean_size": 0.0, "mean_absolute_difference_in_changes_between_members_as_percent_of_their_mean_size": 0.0}, "PBEsol against r²SCAN+rVV10": {"on_each_member's_sign": {"agree": 2, "disagree": 0}, "on_each_pair's_order": {"agree": 1, "disagree": 0}, "mean_difference": -0.14, "mean_absolute_difference_as_percent_of_the_mean_size": 9.3, "mean_absolute_difference_in_changes_between_members_as_percent_of_their_mean_size": 7.9}, "LDA against r²SCAN+rVV10": {"on_each_member's_sign": {"agree": 2, "disagree": 0}, "on_each_pair's_order": {"agree": 1, "disagree": 0}, "mean_difference": -0.135, "mean_absolute_difference_as_percent_of_the_mean_size": 8.9, "mean_absolute_difference_in_changes_between_members_as_percent_of_their_mean_size": 6.6}}}, {"quantity": "the polar shift in the film's middle, as a percentage of the crystal's", "methods_and_checks": ["Single points, in VASP unless another code is named, on r²SCAN+rVV10 structures that the learned potential PET-MAD searched, at 0 K with static nuclei. One-shot HSE06 is HSE06's energy and levels on r²SCAN+rVV10's orbitals, without self-consistency. It hasn't been checked against measurements. A search with twice the effort, from another seed, found a lower form, by over 0.02 J/m², in 3 of 34 films with an ending or moved ions that keep their phase. The largest gain was 0.09 J/m², or 8% of their mean surface energy. The records give the forms so found, but a film with no such start may have missed as much."], "members": [{"member": "n = 1", "note": "A film that we count as having left this phase is 0.02 J/m² lower in r²SCAN+rVV10. Its faces have over 11 μC/cm² of uncancelled charge.", "r²SCAN+rVV10": 75.0}, {"member": "n = 4", "note": "Its faces have over 11 μC/cm² of uncancelled charge.", "r²SCAN+rVV10": 73.0}]}]}